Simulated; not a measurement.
{"formula": "VCr14Mn", "space_group": "Cmmm", "property": "magnetic ground state among collinear orders", "method": {"name": "r²SCAN", "program": "dft", "known_error": "On metals of V to Ni other than oxides and halides in our tests, it told rightly whether a magnet has a net moment or is an antiferromagnet in 82 of 96, made strong magnets' net moments 14% too large on average, and gave moments to 13 of 22 that have no magnetic order. Its competing phases and elements may have used any of our builds. Put on one zero, their energies agreed within 0.13 meV per atom in nine of ten, but about one magnetic run in fifty ended in another state."}, "notes": ["The moments are spins alone, and a site's is that within a sphere whose radius is about 0.4 of its atom's shortest bond.", "A label such as Cr1 counts that element's sites, in the structure's order.", "The polarisation is averaged over about 0.1 eV.", "Moments that are too large can reverse the polarisation's sign, as they do in iron.", "r²SCAN puts the magnetic metals Cr, Fe and Co too low in energy beside many of their compounds, so one that has been made can seem unstable, most of all where that element is among its competing phases.", "In our tests r²SCAN made most magnetic metals' net moments too large, a few by over half. A weak moment can be several times too large, and even a large one may not be real.", "r²SCAN's large moments on Cr made several metals' volumes over 5% too large in our tests."], "caution": "Some of these results are doubtful; see the notes after them.", "values": {"magnetic_order": "ferrimagnetic", "kind_of_order_is_decided_in_this_method": true, "net_moment_μB_per_formula_unit": 0.1, "magnetisation_T": 0.006, "site_moments_μB": {"V": 1.77, "Cr1": 2.55, "Cr2": 2.48, "Cr3": -2.44, "Cr4": -2.52, "Cr5": 2.53, "Cr6": -2.48, "Mn": 3.11}, "spin_polarisation_at_fermi_level_percent": 47, "list_of_orders": [{"order": "the ground state's order (spins opposed in all of the Cr2–Cr6 pairs at 2.56 Å and all of the Cr3–Mn pairs at 2.57 Å)", "energy_meV_per_magnetic_atom": 0}, {"order": "spins opposed in all of the Cr2–Cr6 pairs at 2.56 Å and none of the Cr3–Mn pairs at 2.57 Å", "energy_meV_per_magnetic_atom": 119}, {"order": "spins opposed in half of the Cr2–Cr6 pairs at 2.56 Å and all of the Cr3–Mn pairs at 2.57 Å (1.1 μB on V)", "energy_meV_per_magnetic_atom": 298}]}, "structure": {"cell": {"a": 5.929, "b": 8.386, "c": 8.387}, "sites": [["V", "2a", 0, 0, 0], ["Cr", "2c", 0.5, 0, 0.5], ["Cr", "2d", 0, 0, 0.5], ["Cr", "4e", 0.25, 0.25, 0], ["Cr", "4f", 0.25, 0.25, 0.5], ["Cr", "8n", 0, 0.2514, 0.2504], ["Cr", "8o", 0.249, 0, 0.2507], ["Mn", "2b", 0.5, 0, 0]], "relaxed_in": "r²SCAN", "starting_structure": "a calculated one from the Alexandria database"}, "ground_state": {"method": "r²SCAN", "program": "dft", "energy_above_hull_meV_per_atom": 19}, "notes_on_the_results": {"notes": ["By their coarse meshes of k-points, the list's energies can be several meV off.", "Spins are opposed in all of the Cr2–Cr6 pairs at 2.56 Å and in all of the Cr4–Cr5 pairs at 2.56 Å.", "This is the lowest state found from 88 collinear starts. The list's distances and energies, per V or Cr or Mn atom, are from rougher runs with fewer k-points, on the structure relaxed from parallel spins. Some spins of a parallel start turned over by themselves, so there is no relaxed parallel state to compare with. The list leaves out further states, from +125 up."]}}